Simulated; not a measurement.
{"formula": "ScZrRhAu", "space_group": "P4mm", "property": "plasma frequency and Fermi velocity", "method": {"name": "r²SCAN", "program": "The DFT code and BoltzTraP2 26.3.1", "known_error": "In our tests on 28 metals, its plasma frequencies missed the measured ones by 13% in the median and were mostly too high, most of all in the magnets Fe and FeSn, at 1.7 and 2.6 times the measured."}, "notes": ["BoltzTraP2 interpolated the bands from 144 irreducible k-points. The sums over the Fermi surface are at 300 K, without spin–orbit coupling. The plasma frequency is Drude's, unscreened. All electrons are taken to have one mean free path λ, which isn't calculated. Correlations that make electrons heavier are left out.", "These are the figures of the magnetic order that is given, and can change much with that order."], "caution": "The crystal's structure or ground state is in some doubt; see the notes after the results.", "values": {"plasma_frequency_eV": 4.25, "rms_fermi_velocity_1e5_m_per_s": 3.82, "resistivity_times_mean_free_path_1e-16_ohm_m2": 11.7, "lowest_plasma_frequency_eV": 3.66, "highest_plasma_frequency_eV": 4.51, "resistivity_times_mean_free_path_along_best_axis_1e-16_ohm_m2": 9.89, "resistivity_times_mean_free_path_along_worst_axis_1e-16_ohm_m2": 18.7}, "structure": {"cell": {"a": 3.171, "c": 7.278}, "sites": [["Sc", "1a", 0, 0, 0], ["Zr", "1a", 0, 0, 0.4667], ["Rh", "1b", 0.5, 0.5, 0.2249], ["Au", "1b", 0.5, 0.5, 0.7458]], "relaxed_in": "r²SCAN", "starting_structure": "a calculated one from the Alexandria database"}, "ground_state": {"method": "r²SCAN", "program": "dft", "energy_above_hull_meV_per_atom": 82, "magnetic_order": "antiferromagnetic", "kind_of_order_is_decided_in_this_method": false}, "notes_on_the_results": {"notes": ["The plasma frequency is 4.51 eV in the ab plane and 3.66 along c, with a root mean square of 4.25. On their own k-mesh, these sums have 0.87 states per eV and atom at the Fermi level.", "The resistivity times λ is 9.89 × 10⁻¹⁶ Ω m² in the ab plane and 18.7 along c, with a harmonic mean of 11.7.", "The remaining notes are on the crystal's structure and ground state.", "The magnetic order is undecided, since the lowest states are too close to rank with confidence. DFT often gives a metal weak moments that the real one lacks, so this one's may not be real."]}, "run_times": {"this_property": ["r²SCAN single point with band energies, 3 runs (8 atoms, 1,728 k-points, spin-polarised): from 29 s (bands at 63 k-points) to 75 s (bands at 320 k-points) on 16 vCPUs, summing to 2.3 min.", "BoltzTraP2, band interpolation and Boltzmann transport, 2 runs (8 atoms): 11 s (14 bands, 63 irreducible k-points) and 13 s (16 bands, 144 irreducible k-points) on 4 vCPUs (AMD EPYC).", "Together these used 39 vCPU-minutes."]}}